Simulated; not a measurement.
{"formula": "Pb3Mg3(TeO6)(PO4)2", "space_group": "P321", "property": "elastic stiffness", "method": {"name": "r²SCAN, from the stresses under strains of about 1% with the atoms relaxed, at 0 K", "program": "dft", "known_error": "In our tests of r²SCAN on semiconductors and insulators without moments, the bulk modulus was typically 6% from the measured one (167 crystals), and the shear modulus 4%, mostly too high (57)."}, "notes": ["The constants are the independent ones, in Voigt's notation, with x along a and y in the plane of a and b.", "The first three moduli are a polycrystal's, as Hill's means of Reuss's and Voigt's bounds, and they give the sound speeds and the Debye temperature. The hydrostatic bulk modulus is a single crystal's, in the limit of zero pressure. The minimum conductivity is Cahill's estimate of what vibrations alone would carry in the same solid fully disordered, at high temperature, and isn't the crystal's.", "An elastically stable crystal can still have unstable vibrations.", "The values leave out spin–orbit coupling.", "The remaining notes are on the crystal's structure and ground state.", "The gap in r²SCAN is typically 20 to 30% too narrow, by our tests.", "With spin–orbit coupling a gap in r²SCAN is usually too narrow, so it needn't be nearer the real one than the gap without."], "structure": {"cell": {"a": 8.426, "c": 5.217}, "sites": [["Pb", "3e", 0.4026, 0, 0], ["Mg", "3f", 0.7493, 0, 0.5], ["P", "2d", "1/3", "2/3", 0.5472], ["Te", "1a", 0, 0, 0], ["O", "2d", "1/3", "2/3", 0.2542], ["O", "6g", 0.0878, 0.213, 0.2147], ["O", "6g", 0.1954, 0.7199, 0.6576]], "relaxed_in": "r²SCAN", "starting_structure": "a measured one from the Crystallography Open Database"}, "values": {"bulk_modulus_GPa": 77.3, "shear_modulus_GPa": 27.6, "young_modulus_GPa": 74.1, "poisson_ratio": 0.34, "elastically_stable": true, "elastic_constants_GPa": {"C11": 111, "C12": 56.3, "C13": 55.8, "C33": 143, "C44": 26.6, "C14": 8.3}, "density_g_per_cm3": 5.74, "hydrostatic_bulk_modulus_GPa": 76.8, "bulk_modulus_bounds_GPa": [76.8, 77.7], "shear_modulus_bounds_GPa": [26.2, 29.1], "universal_anisotropy_index": 0.58, "bulk_over_shear_modulus": 2.79, "young_moduli_along_x_y_z_GPa": [70.2, 70.2, 105], "linear_compressibilities_along_x_y_z_per_TPa": [4.94, 4.94, 3.15], "longitudinal_sound_speed_km_per_s": 4.46, "transverse_sound_speed_km_per_s": 2.2, "mean_sound_speed_km_per_s": 2.46, "debye_temperature_K": 305, "minimum_lattice_thermal_conductivity_W_per_m_K": 0.85}, "measured": ["Measured: density 5.763 g/cm³ (trigonal, X-ray density, X-ray diffraction)."], "ground_state": {"method": "r²SCAN", "program": "dft", "energy_above_hull_meV_per_atom": 0, "magnetic_order": "none"}, "run_times": {"this_property": ["r²SCAN relaxation in a fixed cell for the elastic constants, 5 runs (23 atoms, 72 k-points): from 12 s (1 step) to 57 s (7 steps) on 16 vCPUs (AMD EPYC), summing to 3.5 min."]}}